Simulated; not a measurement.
{"material": "amorphous Al₂SiO₅", "defect": "N in place of O", "method": "These results are calculated by density functional theory, in the hybrid HSE06 unless a key names another functional. The film is modelled by 6 periodic cells, with no surface, which were chosen from 8 for a low energy, a wide gap and few dangling bonds. First the learned potential PET-MAD-S 1.6 quenched them from the melt at about 70 K/ps, with springs to keep hot anions from pairing. r²SCAN then aged each by keeping whichever of over 100 local disturbances lowered it, and r²SCAN+rVV10 relaxed it to zero stress. Plain r²SCAN then relaxed its atoms once more. Each site is a random O atom of a cell. The film only relaxes about the defect, and isn't melted or annealed with it, so an impurity that was there during growth may be bonded otherwise. Our plane-wave PAW DFT code relaxed each charge at fixed volume and spin, first in r²SCAN (500 eV) from distorted starts and from the neighbouring charges' structures, and then in HSE06 (450 eV) from the best of those, at the k-point (¼, ¼, ¼), with Γ too for the band edges. Spin–orbit coupling and zero-point motion are left out. Charged cells have Kumagai and Oba's correction, and vertical levels that of Gake et al., both in our own code, with the film's dielectric constants from perturbation theory in r²SCAN, at Γ in one to three of its cells.", "known_error": "In our tests, mostly on vacancies, H and main-group guests in oxides and nitrides, a site's thermodynamic level in HSE06 moved by 0.05 eV in VASP at the same structures (root mean square), by 0.2 in a cell four times as large, and by 0.2 with 60% more starts, which moved a mean of six sites by 0.1. Most hardly moved, and a few by 1 eV or more. Those starts moved HSE06's vertical levels by 0.4 eV, and formation energies in both HSE06 and r²SCAN by 0.2, apart from two sites in Si₃N₄. Where we compared them, HSE06's gaps of such cells lay from about 1.5 eV under measured ones (SiO₂ and AlN) to about 1 over (Nb₂O₅), so whether a level near an edge is in a real film's gap isn't settled.", "check_against_measurements": "In HSE06, eleven vertical levels in amorphous oxides were 0.9 eV from measured absorption, photoemission and detrapping energies (root mean square), which misses our bar of 0.6, though an absorption also has the attraction that these leave out. The error in a change was 1.2 eV, against 2.1 for predicting none. HSE06's thermodynamic levels in two silicate glasses failed against redox potentials in melts: under 80% of pairs were in order, and changes were worse than predicting none. A melt compensates each charge and these cells don't, and the errors follow the defect's charge, by about 1 eV for each unit.", "warnings": ["Some of these results are doubtful; see the notes after them."], "definitions": "A level is the Fermi level at which two relaxed charges are equal in energy, whatever barrier lies between them. A vertical level keeps the atoms of its first charge, and has no attraction between electron and hole. Each method's edges are its own highest filled and lowest empty levels of the same cell with nothing added. They can be tail states, and they and the film's own traps can lie on the miscoordinated atoms that a fast quench leaves. U is the level at which a charge gains an electron less that at which it loses one. It is given only at sites where every carrier is on or beside the defect, so its mean needn't be the difference of the mean levels. A carrier counts as spread if under about half of it lies in a sphere of 15 atoms' volume. So small a cell can't hold a shallow, hydrogen-like state. A state with no unpaired electron is spin-restricted. Each method has its own state of each charge, which is the lowest that it found, except that one with a spread carrier has to be 0.7 eV lower to count, and one with a carrier trapped elsewhere 0.5 eV. Charges that weren't tried can be lower, as the film itself can trap further carriers. A bond is any contact within 0.45 Å of the covalent radii's sum that no third atom bridges at over 80°. Formation energies have the Fermi level at the method's own valence edge, and exchange atoms with N₂ molecules and O₂ molecules. They leave out what the glass itself gained, where undoing the defect shows a gain. An atom's spin or share is that in its Voronoi cell.", "charges_tried": ["+1", "0", "−1"], "site": "5 of 6", "place_angstrom": [8.27, 5.51, 8.35], "bonds_of_the_O_that_was_there_in_r2scan": "Si at 1.61, Al at 1.74 Å", "the_host_cells_atoms_by_number_of_bonds_in_r2scan": {"Al": {"4": 16, "5": 10, "6": 2}, "O": {"2": 27, "3": 42, "4": 1}, "Si": {"4": 12, "5": 2}}, "structure_before_relaxing_made_from_the_r2scan_host": {"lattice_angstrom": [[11.009, -0.311, -0.228], [-0.307, 11.011, 0.206], [-0.23, 0.211, 10.823]], "positions_angstrom": {"Al1": [6.0, 6.7, 10.81], "Al2": [8.06, 6.81, 1.91], "Al3": [0.37, 4.8, 1.29], "Al4": [4.64, 6.06, 7.25], "Al5": [0.9, 2.07, 6.9], "Al6": [4.63, 9.27, 8.98], "Al7": [7.12, 8.75, 8.77], "Al8": [1.11, 8.43, 4.56], "Al9": [6.62, 0.71, 7.56], "Al10": [6.3, 3.85, 6.67], "Al11": [0.59, 6.85, 8.9], "Al12": [0.05, 7.91, 0.75], "Al13": [3.4, 9.08, 6.55], "Al14": [-0.31, 6.62, 5.74], "Al15": [2.68, 6.53, 0.57], "Al16": [4.84, 7.39, 2.57], "Al17": [1.22, 1.0, 9.64], "Al18": [4.71, 1.25, 10.15], "Al19": [0.21, 3.63, 4.38], "Al20": [6.1, 2.86, 4.04], "Al21": [9.0, 5.83, 9.9], "Al22": [4.12, 9.52, 1.2], "Al23": [1.09, 2.27, 1.63], "Al24": [0.47, 10.27, 6.88], "Al25": [3.29, 3.5, 5.77], "Al26": [4.14, 1.19, 2.29], "Al27": [9.71, 8.65, 3.17], "Al28": [2.98, 5.96, 4.7], "O29": [5.08, 4.39, 8.02], "O30": [6.64, 10.28, 4.28], "O31": [3.37, 5.22, 1.55], "O32": [9.57, 10.31, 3.63], "O33": [1.33, 3.64, 0.29], "O34": [3.64, 7.84, 1.3], "O35": [0.73, 3.86, 2.71], "O36": [11.27, 4.82, 8.83], "O37": [3.42, 10.2, 7.92], "O38": [9.53, 7.81, 12.54], "O39": [-0.74, 7.38, 10.05], "O40": [7.59, 7.9, 7.38], "O41": [7.44, 3.87, 5.0], "O42": [5.1, 1.23, 8.37], "O43": [0.92, 9.38, 3.14], "O44": [0.21, 7.14, 7.27], "O45": [4.15, 7.03, 4.07], "O46": [3.03, 1.08, 9.53], "O47": [4.92, 1.11, 3.83], "O48": [6.05, 10.01, 8.21], "O49": [10.23, 1.93, 3.92], "O50": [1.41, 6.71, 4.77], "O51": [5.23, 3.67, 2.74], "O52": [3.39, 5.31, 6.29], "O53": [10.36, 1.86, 0.96], "O54": [8.44, 0.55, 7.99], "O55": [6.32, 5.76, 6.58], "O56": [4.77, 2.99, 10.34], "O57": [8.71, 6.09, 5.76], "O58": [4.83, 5.66, 10.19], "O59": [2.82, 4.45, 9.2], "O60": [7.4, 10.8, 1.78], "O61": [1.57, 0.4, 7.8], "O62": [1.4, 3.33, 5.67], "O63": [1.69, 9.21, 6.05], "O64": [8.33, 5.56, 3.1], "O65": [9.5, 4.51, 11.1], "O66": [4.2, 7.79, 7.51], "O67": [3.07, 4.32, 4.02], "O68": [7.25, 2.01, 3.01], "O69": [2.05, 7.24, 9.79], "O70": [1.07, 2.61, 8.75], "O71": [1.05, 0.82, 2.86], "O72": [1.0, 6.44, 1.28], "O73": [7.39, 2.65, 7.45], "O74": [6.27, 0.85, 5.9], "O75": [1.58, 0.84, 0.61], "O76": [9.24, 2.78, 9.27], "O77": [4.27, 9.83, 5.28], "O78": [5.08, 3.29, 5.51], "O79": [5.79, 8.08, 9.75], "O80": [0.28, 11.6, 5.72], "O81": [7.87, 8.38, 2.93], "O82": [10.21, 4.68, 4.69], "O83": [-0.73, 11.54, 9.81], "O84": [3.08, 2.0, 6.83], "O85": [10.14, 2.19, 6.81], "O86": [8.45, 9.37, 9.63], "O87": [7.81, 2.2, 0.4], "O88": [6.2, 6.7, 1.74], "O89": [7.98, 6.28, 0.12], "O90": [10.38, 7.8, 4.56], "O91": [9.98, 9.68, 7.44], "O92": [5.42, 9.14, 2.36], "O93": [0.95, 9.41, 0.73], "O94": [3.01, 2.53, 2.1], "O95": [3.02, 10.62, 2.09], "O96": [5.51, 1.0, 1.14], "O97": [4.38, 10.29, 10.47], "Si98": [3.69, 4.0, 2.53], "Si99": [7.77, 6.37, 7.09], "Si100": [7.14, 1.33, 1.6], "Si101": [8.93, 2.17, 7.82], "Si102": [6.91, 9.68, 2.84], "Si103": [8.55, 4.94, 4.53], "Si104": [4.4, 4.27, 9.52], "Si105": [9.3, 10.37, 8.72], "Si106": [1.29, 10.52, 1.91], "Si107": [3.41, 0.83, 7.93], "Si108": [1.3, 4.02, 9.49], "Si109": [9.34, 2.64, 0.05], "Si110": [5.34, 10.96, 4.97], "Si111": [10.85, 0.48, 3.82], "N112": [8.27, 5.51, 8.35]}}, "gap_in_hse06_ev": 5.68, "gap_in_r2scan_ev": 4.56, "levels": [{"charges": "+1/0", "above_valence_edge_in_hse06_ev": 1.11, "below_conduction_edge_in_hse06_ev": 4.57, "above_valence_edge_in_r2scan_ev": 0.14}, {"charges": "0/−1", "above_valence_edge_in_hse06_ev": 2.55, "below_conduction_edge_in_hse06_ev": 3.13, "above_valence_edge_in_r2scan_ev": 1.73}], "vertical_levels": [{"from_charge": "+1", "to_charge": "0", "above_valence_edge_in_hse06_ev": 5.48, "below_conduction_edge_in_hse06_ev": 0.2}, {"from_charge": "0", "to_charge": "−1", "above_valence_edge_in_hse06_ev": 3.96, "below_conduction_edge_in_hse06_ev": 1.72}, {"from_charge": "−1", "to_charge": "0", "above_valence_edge_in_hse06_ev": 1.03, "below_conduction_edge_in_hse06_ev": 4.66}], "u_by_charge_in_hse06_ev": {"0": 1.44}, "states_in_hse06": [{"charge": "+1", "unpaired_electrons": 0, "carriers": "on or beside the defect", "lowest_of_the_charges_tried_at_fermi_levels": "below 1.11 eV", "formation_energy_in_hse06_ev": 4.25, "formation_energy_in_r2scan_ev": 5.16, "correction_included_in_hse06_ev": 0.32, "bonds_of_the_added_N": "O at 1.54, Si at 1.73, Al at 1.92 Å", "new_bonds_between_anions": ["O44–N112 at 1.54 Å"], "other_minima": [{"uncorrected_energy_over_this_in_hse06_ev": 0.26, "unpaired_electrons": 2}], "unpaired_electrons_tried_in_either_method": [0, 2], "starts": {"HSE06": 2, "r²SCAN": 14}, "largest_force_ev_per_angstrom": 0.022, "relaxed_positions_of_atoms_that_moved_over_0.15_angstrom": {"Al1": [5.99, 6.7, 10.59], "Al2": [7.99, 6.73, 1.78], "Al4": [4.68, 6.07, 7.53], "Al14": [-0.49, 6.55, 5.66], "Al16": [4.72, 7.26, 2.4], "Al27": [9.53, 8.58, 3.25], "O29": [4.93, 4.01, 7.82], "O30": [6.52, 10.18, 4.28], "O34": [3.58, 7.86, 1.14], "O40": [7.45, 7.97, 7.17], "O43": [1.14, 9.36, 3.25], "O44": [-0.67, 6.74, 7.5], "O45": [3.98, 7.07, 3.93], "O50": [1.32, 6.67, 5.06], "O52": [3.49, 5.4, 6.35], "O55": [6.43, 5.63, 6.92], "O56": [4.93, 3.06, 10.36], "O57": [8.47, 6.24, 5.37], "O58": [5.03, 5.72, 9.49], "O63": [1.62, 9.09, 6.24], "O64": [8.28, 5.39, 2.86], "O81": [7.76, 8.29, 2.93], "O88": [6.13, 6.63, 1.52], "O89": [7.95, 6.21, -0.08], "Si99": [7.83, 6.49, 6.87], "Si103": [8.43, 4.91, 4.35], "Si104": [4.46, 4.16, 9.35], "N112": [9.06, 5.82, 7.88]}}, {"charge": "0", "unpaired_electrons": 1, "carriers": "on or beside the defect", "lowest_of_the_charges_tried_at_fermi_levels": "above 1.11 eV and below 2.55 eV", "formation_energy_in_hse06_ev": 5.37, "formation_energy_in_r2scan_ev": 5.29, "bonds_of_the_added_N": "Si at 1.72, Al at 1.86 Å", "atoms_with_most_spin": [{"atom": "N112", "spin": 0.89}], "other_minima": [{"uncorrected_energy_over_this_in_hse06_ev": 0.06, "unpaired_electrons": 1}], "unpaired_electrons_tried_in_either_method": [1], "starts": {"HSE06": 2, "r²SCAN": 13}, "largest_force_ev_per_angstrom": 0.012, "relaxed_positions_of_atoms_that_moved_over_0.15_angstrom": {"O29": [5.14, 4.52, 8.06]}}, {"charge": "−1", "unpaired_electrons": 0, "lowest_of_the_charges_tried_at_fermi_levels": "above 2.55 eV", "formation_energy_in_hse06_ev": 7.92, "formation_energy_in_r2scan_ev": 7.02, "correction_included_in_hse06_ev": 0.26, "bonds_of_the_added_N": "Si at 1.65, Al at 1.82, Al at 2.34 Å", "unpaired_electrons_tried_in_either_method": [0], "starts": {"HSE06": 1, "r²SCAN": 8}, "largest_force_ev_per_angstrom": 0.017, "relaxed_positions_of_atoms_that_moved_over_0.15_angstrom": {"Al10": [6.5, 4.04, 6.9], "Al20": [6.15, 2.97, 4.19], "Al21": [8.86, 5.71, 9.75], "O29": [5.13, 4.61, 8.11], "O55": [6.24, 5.91, 6.38], "O58": [4.69, 5.68, 10.39], "O78": [5.2, 3.38, 5.69], "N112": [8.01, 5.26, 8.21]}}], "notes_on_the_results": {"warnings": ["HSE06 often shares a hole between two O in silica, as at five of our six sites of Al there, where spin resonance finds it on one."]}}